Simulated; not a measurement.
{"formula": "C10H20N4O3", "space_group": "P-1", "property": "refractive index and optical absorption", "method": {"name": "r²SCAN+rVV10 by independent particles, moved to HSE06's gap, without excitons, local fields, phonons or spin–orbit coupling", "program": "dft", "known_error": "In our tests on three crystals of molecules or rare-gas atoms the refractive index was 6 to 9% too high, partly because their relaxed cells are denser than the measured ones."}, "notes": ["Local fields, which are strong in a molecule or a molecular ion, would lower the index most along its bonds, and can halve the birefringence, though they hardly changed a carbonate's.", "The onsets rest on HSE06's gap, which is too narrow in such crystals, and leave out excitons, which lower a real edge and so take back much of that error, or reverse it. In our two tests, that gap lay 0.3 and 0.4 eV above the measured edge of absorption.", "The remaining notes are on the crystal's structure and ground state.", "In a crystal of molecules, the gap in r²SCAN+rVV10 was typically 35 to 45% narrower than by G₀W₀ in our tests."], "structure": {"cell": {"a": 8.05, "b": 8.542, "c": 9.317, "alpha": 109.55, "beta": 100.73, "gamma": 95.7}, "sites": [["C", "2i", 0.0272, 0.341, 0.2118], ["C", "2i", 0.0678, 0.0832, 0.7868], ["C", "2i", 0.128, 0.9197, 0.7854], ["C", "2i", 0.193, 0.8397, 0.6393], ["C", "2i", 0.1969, 0.5936, 0.2193], ["C", "2i", 0.2608, 0.9517, 0.9358], ["C", "2i", 0.3442, 0.3656, 0.2608], ["C", "2i", 0.3388, 0.6345, 0.143], ["C", "2i", 0.4033, 0.303, 0.6498], ["C", "2i", 0.475, 0.4092, 0.1757], ["H", "2i", 0.0247, 0.1421, 0.8936], ["H", "2i", 0.0376, 0.9405, 0.3144], ["H", "2i", 0.0744, 0.6093, 0.1579], ["H", "2i", 0.0992, 0.8324, 0.535], ["H", "2i", 0.1744, 0.1705, 0.7833], ["H", "2i", 0.1845, 0.2591, 0.4899], ["H", "2i", 0.2239, 0.6786, 0.3417], ["H", "2i", 0.2191, 0.7138, 0.6274], ["H", "2i", 0.2042, -0.0038, 0.0367], ["H", "2i", 0.1946, 0.4222, 0.6635], ["H", "2i", 0.311, 0.9187, 0.6447], ["H", "2i", 0.3134, 0.8395, 0.9357], ["H", "2i", 0.3012, 0.5626, 0.0172], ["H", "2i", 0.3213, 0.2314, 0.2393], ["H", "2i", 0.3574, 0.7685, 0.1607], ["H", "2i", 0.3651, 0.0503, 0.9471], ["H", "2i", 0.3938, 0.4315, 0.3875], ["H", "2i", 0.3881, 0.9635, 0.4066], ["H", "2i", 0.4296, 0.3432, 0.0491], ["H", "2i", 0.4041, 0.6277, 0.7859], ["O", "2i", 0.0319, 0.1879, 0.2213], ["O", "2i", 0.1035, 0.5962, 0.7994], ["O", "2i", 0.3355, 0.0663, 0.4363], ["N", "2i", 0.1825, 0.4186, 0.2115], ["N", "2i", 0.2574, 0.3492, 0.5888], ["N", "2i", 0.4579, 0.167, 0.5773], ["N", "2i", 0.5018, 0.5903, 0.2026]], "relaxed_in": "r²SCAN+rVV10", "starting_structure": "a measured one from the Crystallography Open Database"}, "values": {"refractive_index_at_long_wavelengths": 1.62, "electronic_permittivity": 2.61, "refractive_index_at_589_nm": 1.63, "refractive_index_at_589_nm_by_polarisation": {"at 16° from c": 1.57, "at 36° from a": 1.65, "at 34° from b": 1.68}, "birefringence_at_long_wavelengths": 0.102, "birefringence_at_589_nm": 0.11, "abbe_number": 53, "onset_of_direct_absorption_at_1_per_μm_eV": 5.72, "onset_above_band_gap_eV": 0.25, "onset_of_direct_absorption_at_10_per_μm_eV": 6.07, "direct_absorption_at_589_nm_per_μm": 0, "efficiency_of_an_ideal_solar_cell_0.5_μm_thick_by_direct_absorption_percent": 0.0}, "ground_state": {"method": "r²SCAN+rVV10", "program": "dft", "energy_above_hull_meV_per_atom": 177, "magnetic_order": "none"}, "notes_on_the_results": {"notes": ["Every transition is moved up by 1.14 eV, which makes the least direct gap 5.55 eV, as in HSE06. The band gap in HSE06 is 5.47 eV, and without phonons nothing is absorbed between the two.", "The transition across r²SCAN+rVV10's least direct gap, at Γ, is weak: its Kane energy 2|p|²/m is 0.02 eV, as a mean over polarisations. The first transition at that point whose mean Kane energy is 1 eV or more lies 0.61 eV higher.", "Some polarisation reaches 1 per μm at 5.66 eV, and each has done so by 6.57 eV. But they don't all reach it at once until 6.79 eV.", "Up to 13 eV, the mean ε₂, smoothed by 0.1 eV, has peaks of 1.7 at 6.2 eV, 1.2 at 7.0 eV, 1.3 at 7.3 eV and 1.1 at 8.7 eV.", "The remaining notes are on the crystal's structure and ground state.", "Its volume ends 9% smaller than in the measured structure from which it began. The calculation leaves out thermal and zero-point expansion."]}, "run_times": {"this_property": ["HSE06 single point with band energies (74 atoms, 12 k-points, bands at 6 k-points): 20 s on 16 vCPUs (AMD EPYC).", "r²SCAN+rVV10 single point with independent-particle optics (74 atoms, 36 k-points, 255 bands, k·p interpolation between the k-points): 82 s on 16 vCPUs (Intel Xeon).", "r²SCAN+rVV10 single point with independent-particle optics (74 atoms, 36 k-points, 1 k-point for the optics, 104 empty bands): 53 s on 16 vCPUs (Intel Xeon).", "Together these used 41 vCPU-minutes."]}}